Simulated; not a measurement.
{"formula": "NdB6", "space_group": "Pm-3m", "property": "the elastic constants, and the bulk, shear and Young's moduli", "method": {"name": "small strains, starting from the crystal as relaxed in optB88-vdW", "program": "VASP 6.6.1", "run_in": "optB88-vdW", "as_run": ["VASP strained the relaxed crystal, in optB88-vdW."], "in_general": "The cell is strained slightly along each independent direction, its atoms are relaxed, and the elastic constants are read from the stresses, in the ground state's own method and magnetic order. The moduli are Hill's means for a dense polycrystal at 0 K. They say how a perfect crystal gives at first, and nothing of when it yields or breaks. Our DFT code, VASP or ABINIT gives the forces and stresses, and our own scripts fit the constants to them. Outside our DFT code they also relax the atoms, and they correct VASP's stress for its cutoff.", "caveats": ["Our PAW files hold the 4f electrons of Nd in the core, as those of a trivalent ion, so its 4f moments and levels are left out unless a method treats that shell by name."]}, "notes": ["VASP strained the relaxed crystal, in optB88-vdW."], "caution": "Some of these results are doubtful; see the notes after them.", "structure": {"cell": {"a": 4.133}, "sites": [["Nd", "1a", 0, 0, 0], ["B", "6f", 0.1993, 0.5, 0.5]], "relaxed_in": "optB88-vdW", "starting_structure": "a measured one from the Crystallography Open Database"}, "values": {"bulk_modulus_in_GPa": 176, "shear_modulus_in_GPa": 109, "Young's_modulus_in_GPa": 271}, "notes_on_the_results": {"notes": ["Elastic constants in GPa (atoms relaxed under strains of about 2%): C₁₁ = 461, C₁₂ = 33.2, C₄₄ = 67.0.", "A polycrystal, by Hill's mean: bulk modulus 176 GPa, shear modulus 109 GPa, Young's modulus 271 GPa, Poisson's ratio 0.24. The crystal is so anisotropic that the mean is only a rough guide, since Reuss's and Voigt's bounds put the shear modulus between 92.4 and 126 GPa."]}, "run_times": {"this_calculation": ["The learned potential PET-OMat, finite-difference Hessian to precondition DFT's relaxation, 2 runs (7 atoms): 18 to 20 s each on 4 vCPUs (AMD EPYC).", "VASP, optB88-vdW relaxation in a fixed cell for the elastic constants, 2 runs (7 atoms, 16×16×16 k-mesh): 3.5 min (3 steps) and 4.3 min (4 steps) on 16 vCPUs (AMD EPYC).", "Together these used 2.1 vCPU-hours."]}}